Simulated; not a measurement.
{"formula": "La3ZnGaSe7", "space_group": "P6_3", "property": "spin–orbit splittings at the band edges", "method": {"name": "r²SCAN with spin–orbit coupling", "program": "dft", "known_error": "In our tests on 11 semiconductors with no atom heavier than tellurium, r²SCAN's split-off energies were typically 5% under the measured ones (in Carrier and Wei, arXiv:cond-mat/0403409), while its gaps are usually too narrow, and its spin splittings have had only one test against measurement (Sakano et al., arXiv:1205.3005)."}, "notes": ["The bands, and so the gap, were made self-consistent with spin–orbit coupling, with no atom moved.", "Coordinates of k are in the reciprocal axes of the conventional cell.", "The remaining notes are on the crystal's structure and ground state.", "The gap in r²SCAN+rVV10 is typically 20 to 30% too narrow, by our tests."], "structure": {"cell": {"a": 10.616, "c": 6.366}, "sites": [["La", "6c", 0.1458, 0.3744, 0], ["Zn", "2a", 0, 0, 0.4359], ["Ga", "2b", "1/3", "2/3", 0.5872], ["Se", "2b", "1/3", "2/3", 0.2146], ["Se", "6c", 0.0934, 0.5736, 0.7328], ["Se", "6c", 0.1007, 0.2547, 0.4677]], "relaxed_in": "r²SCAN+rVV10", "starting_structure": "a guess, made by putting other elements into another crystal's structure, and relaxing or resizing it with learned potentials"}, "values": {"r²SCAN_gap_without_the_coupling_eV": 2.04, "r²SCAN_gap_with_the_coupling_eV": 1.94, "valence_top_at": "near k = (0.04, 0, 0)", "conduction_bottom_at": "near k = (0, 0, 0.24)", "valence_split_off_energy_eV": 0.42, "valence_spin_splitting_meV": 13, "valence_spin_splitting_coefficient_α_eV_Å": 0.24, "conduction_spin_splitting_meV": 6}, "ground_state": {"method": "r²SCAN+rVV10", "program": "dft", "energy_above_hull_meV_per_atom": 0, "magnetic_order": "none"}, "notes_on_the_results": {"notes": ["Without the coupling, the valence edge at Γ has three levels within 162 meV. With it, the second pair of levels there lies 108 meV lower than the first, and the third 493 meV lower. That fits one threefold level which the crystal field has split, with a split-off energy of 421 meV, though the levels' orbitals weren't examined.", "Without the coupling, the conduction edge isn't a threefold level that lies clear of the other bands, so it gets no split-off energy.", "Spins at the valence edge: the band's two branches lie 13 meV apart. The edge lies 0.028 Å⁻¹ from Γ, where time reversal makes them meet, and 3.3 meV higher than the band there. Near Γ they part by 2αk, with a linear coefficient α of 0.24 eV Å across [0 0 1] and 0.07 along it. The spins circle round the point at right angles to k, in Rashba's pattern. Their component along any one axis makes up at most 49% of their squared length, with each direction of k weighted by its splitting squared. Rashba's pattern makes up 90% of the spins' squared length, with the same weights.", "Spins at the conduction edge: the band's two branches lie 5.7 meV apart. The edge is a valley away from the k-points at which time reversal makes them meet, so it has no linear coefficient. Of such points the band comes nearest to the edge at M, 242 meV higher, near which its branches part by 2αk, with α of 0.18 eV Å along [1 −3 0], 0.09 along [3 2 0], and next to nothing at right angles to both."]}, "run_times": {"this_property": ["r²SCAN single point (24 atoms, 36 k-points): 31 s on 4 vCPUs (AMD EPYC).", "r²SCAN single point (24 atoms, 96 k-points): 16 s on 16 vCPUs (AMD EPYC).", "r²SCAN single point with band energies, 2 runs (24 atoms, 36 k-points): 29 s (bands at 37 k-points) and 53 s (bands at 55 k-points) on 16 vCPUs (AMD EPYC).", "r²SCAN single point with band energies (24 atoms, 36 k-points, bands at 6 k-points): 40 s on 4 vCPUs (AMD EPYC).", "r²SCAN+SOC single point with band energies (24 atoms, 36 k-points, with a search for the band edges over many further k-points): 3.0 min on 16 vCPUs (AMD EPYC).", "Together these used 80 vCPU-minutes."]}}